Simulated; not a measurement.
{"formula": "CaBi2", "space_group": "Cmcm", "property": "sound speeds, the Debye temperature, and rough estimates of the thermal conductivity", "method": {"name": "Christoffel's equation for sound, starting from the crystal as relaxed in optB88-vdW", "program": "VASP 6.6.1", "run_in": "optB88-vdW", "by_quantity": ["Debye temperature, longitudinal speed of sound, transverse speed of sound: optB88-vdW, from the elastic constants"], "in_general": "The elastic constants, from strained cells in the ground state's own method, give the speeds and the Debye temperature. Cahill's model gives the conductivity of a glass, and Slack's formula a rough one for the crystal, with no scattering calculated and the anharmonicity guessed from Poisson's ratio. In our test on 51 measured crystals, with r²SCAN's elastic constants, Slack's was typically off by a factor of 2.6, either way. The ground state's own program gives the stresses. Our own scripts fit the elastic constants to them, and apply the published formulas."}, "structure": {"cell": {"a": 4.754, "b": 17.21, "c": 4.556}, "sites": [["Ca", "4c", 0, 0.0995, 0.25], ["Bi", "4c", 0, 0.4349, 0.25], ["Bi", "4c", 0, 0.7416, 0.25]], "relaxed_in": "optB88-vdW", "starting_structure": "a measured one from the Crystallography Open Database"}, "values": {"longitudinal_sound_speed_of_a_polycrystal_in_km/s": 2.82, "shear_sound_speed_of_a_polycrystal_in_km/s": 1.49, "Debye_mean_of_the_sound_speeds_in_km/s": 1.65, "highest_sound_speed_in_any_direction_in_km/s": 3.24, "lowest_sound_speed_in_any_direction_in_km/s": 1.22, "acoustic_impedance_of_a_polycrystal_in_MRayl": 23.0, "Debye_temperature_from_the_elastic_constants_in_K": 156, "least_lattice_thermal_conductivity_at_300_K_by_Cahill's_model_in_W/(m_K)": 0.32, "lattice_thermal_conductivity_at_300_K_by_Slack's_formula_in_W/(m_K)": null}, "notes_on_the_results": {"notes": ["Sound, from the elastic constants by VASP's optB88-vdW: in a polycrystal 2.82 km/s lengthwise and 1.49 in shear, from a bulk modulus of 40.7 GPa, a shear modulus of 18.1 GPa and a density of 8.16 g/cm³. Its acoustic impedance is 23.0 MRayl.", "The three waves' speeds in km/s are 2.93, 1.91 and 1.28 along a; 2.62, 1.52 and 1.28 along b; 2.86, 1.91 and 1.52 along c. Over all directions they range from 1.22 to 3.24.", "Debye temperature: 156 K, from a mean speed of 1.65 km/s, which is over the single crystal's directions and weights the slowest waves most.", "Cahill's model gives 0.32 W/(m K) at 300 K for the conductivity that its lattice would have as a glass, which is roughly the least that it could have.", "In optB88-vdW it is a metal, whose electrons carry and scatter heat, so Slack's estimate is left out."]}, "run_times": {"this_calculation": ["The learned potential PET-OMat, finite-difference Hessian to precondition DFT's relaxation, 6 runs (6 atoms): 8 to 10 s each on 4 vCPUs (Intel Xeon), summing to 52 s.", "VASP, optB88-vdW relaxation in a fixed cell for the elastic constants, 6 runs (6 atoms, 2,940 k-points): from 54 min (3 steps) to 1.9 h (6 steps) on 16 vCPUs, summing to 7.4 h.", "Together these used 118 vCPU-hours."]}}